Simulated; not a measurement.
{"formula": "NiZnSn", "space_group": "F-43m", "property": "vacancy", "of": {"defect": "Ni vacancy", "charge": 0}, "method": {"name": "r²SCAN supercell, relaxed in a fixed cell", "program": "dft", "known_error": "In 25 pure metals the vacancy's energy was 0.3 eV from the measured one on average and up to 1.1 eV off; no alloy or metallic compound was checked, and of magnetic compounds only two oxides, whose O vacancies were 0.3 and 0.9 eV too high."}, "notes": ["It is in a supercell of 48 atoms that repeats every 10.2 Å.", "In the compound the chemical potential of Ni is at most its element's, and wherever it is lower, the vacancy costs less by as much.", "The values leave out spin–orbit coupling."], "caution": "Some of these results are doubtful; see the notes after them.", "values": {"formation_energy_with_its_atom_put_in_its_element_eV": 0.72, "the_same_with_no_atom_moved_eV": 0.82, "element_as": "ferromagnetic fcc Ni (space group Fm-3m)", "change_of_net_moment_muB": 0.0}, "structure": {"cell": {"a": 5.88}, "sites": [["Ni", "4a", 0, 0, 0], ["Zn", "4c", 0.25, 0.25, 0.25], ["Sn", "4d", 0.75, 0.75, 0.75]], "relaxed_in": "r²SCAN", "starting_structure": "a calculated one from the Open Quantum Materials Database"}, "ground_state": {"method": "r²SCAN", "program": "dft", "energy_above_hull_meV_per_atom": 36, "magnetic_order": "none"}, "notes_on_the_results": {"notes": ["The energy with no atom moved is rough, since it adds the gain by relaxing as found on the relaxation's coarser k-points.", "Relaxing moves the nearest atoms: 4 Zn by 0.02 Å outwards; 4 Sn by 0.08 Å inwards.", "The final run's finer k-points raised the vacancy's energy by 0.10 eV, which is included. A learned potential (PET-OMat) gave DFT its first guess, and found no other low minimum by pushing the atoms around this vacancy."]}, "run_times": {"this_property": ["The learned potential PET-OMat, relaxations of a supercell with a vacancy (47 atoms, 1 defect position): 23 s on 16 vCPUs (AMD EPYC).", "r²SCAN relaxation in a fixed cell, 2 runs (3×3×3 k-mesh): 26 s (48 atoms, 4 steps) and 31 s (47 atoms, 5 steps) on 16 vCPUs (Intel Xeon).", "r²SCAN single point, 3 runs (47 atoms): from 17 s to 54 s (both of those: 3×3×3 k-mesh, spin-polarised) on 16 vCPUs, summing to 1.9 min.", "r²SCAN single point, 3 runs: from 4 s (3 atoms, 432 k-points) to 72 s (47 atoms, 3×3×3 k-mesh) on 4 vCPUs (Intel Xeon), summing to 84 s.", "Together these used 58 vCPU-minutes.", "Its runs, timed or not, include those on the perfect crystal, but not any shared ones behind its element's energy."]}}